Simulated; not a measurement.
{"material": "amorphous SiO₂/largely crystalline HfO₂ with an oxide layer of Pm, at 10.9×10¹⁴ cations/cm²", "family": "thinner and thicker dipole layers between amorphous silica and largely crystalline hafnia", "design": {"dopant": "Pm", "codopant": null, "share": 50, "cations": 12}, "added_cations_1e14_per_cm2": {"Pm": 10.88}, "method": "Learned potentials made this structure. NEP89 quenched the two films, and PET-MAD relaxed them, and then, with every mass set to 25 u, melted the middle of the stack at 5000 K, held it at 3200 K for 4.5 ps, cooled it to 1400 K in 9 ps and then to 100 K, and relaxed it. r²SCAN in our DFT code at 500 eV (PAW, Γ point, dipole correction) then relaxed it for up to 12 steps, towards 0.12 eV/Å. Atoms tagged 0 stayed where the potentials put them, and those tagged 2 moved as one body. The undoped stacks' and crystalline oxides' values were calculated beforehand in our DFT code, with the same PAW files. A threshold shift is the vacuum step of a blank, which is the same stack with a layer of HfO₂, less this stack's. The learned potential is poor for open 4f shells, so it melted La in place of Pm, and only the DFT relaxation tells the two apart. There Pm is trivalent, with its 4f electrons held in the core, so their levels are left out of the gap. The blank's layer has as many cations as this one. What HSE06 adds to the blank is taken from a blank with eight. No cell was tested for whether bonds still join the silica to the hafnia.", "check_against_measurements": "At this dose the method failed its check. With La, Al and Y, mean shifts from the blank were 0.37 V off, where predicting no shift gives 0.29, though the three came out in the measured order. From the stack with no layer, which wasn't the check's zero, they were 0.20 V off. The measured values were interpolated or scaled from other doses, and the other elements and quantities are unchecked at this one. No measured shift was compared for Pm.", "limits": "There is no silicon channel, gate metal or fixed charge, and the layer was put at the interface by hand. The potentials have no explicit long-range electrostatics. PET-MAD's energies favour large dipoles more than r²SCAN's do, so it probably exaggerates differences between layers. The slab's free faces can set its gap. The melt's height is fixed by an assumed volume for each oxide, which the added thickness mostly repeats.", "note": "This is one small glass. Its step scatters from glass to glass by 0.6 to 1.2 V, depending on the layer, so only the mean of many is a prediction. A state's shares are as our DFT code divides it among the atoms, and another division would give other shares.", "caution": "Some of these results are doubtful; see the notes after them.", "zero_of_the_shifts": "The blank only adds HfO₂ to HfO₂, which should shift nothing, yet its vacuum step lies 0.41 ± 0.05 V from that of the stack with no layer, for an unknown cause. So the zero of these shifts is unsure by about that much, and those from the blank were mostly more negative than the measured ones.", "threshold_shift_of_all_cells_V": {"mean": -0.833, "standard_error": 0.078, "cells": 128, "mean_from_the_stack_with_no_layer": -0.423}, "r2SCAN": {"vacuum_step_hafnia_less_silica_eV": -1.575, "slab_gap_eV": 4.109, "highest_filled_state_shares": {"O": 0.96, "Si": 0.0, "Hf": 0.02, "Pm": 0.02}, "lowest_empty_state_shares": {"O": 0.4, "Si": 0.0, "Hf": 0.6, "Pm": 0.0}, "threshold_shift_V": -0.28, "largest_force_left_eV_per_angstrom": 1.041, "dopants": {"Pm": {"effective_coordination_number": 5.8, "oxygen_bond_angstrom": 2.389, "share_of_its_oxygens_on_Si": 0.45, "share_of_its_oxygens_on_Hf": 0.62}}, "Si_O_Si_bridges": 39, "oxygens_on_one_Si": 18, "O_O_bonds": 0}, "structure_from_the_learned_potentials": {"cell_angstrom": [10.5, 10.5, 31.0], "elements": "O O Si O O Si O Si Si O O O Si O O O O O O O O O O Si O O O O O Si Si O Si Si O O O O Si O O O O Si Si O Si Si Si O O Si Si O Si O O O Si O O O Si O Si O O Si O O O Si O O Hf O O O Hf O Hf O O O O O O Hf O O Hf O O O O O Hf O Hf O Hf O Hf O Hf Hf O Hf Hf Hf O Hf O O Hf O O Hf O Hf O Hf O O O O O O O O Hf Hf O Hf O O O O Hf O Hf O O O Pm Pm O O Pm O O Pm O O O Pm Pm O O O O O O O Pm Pm O O Pm O O Pm Pm Pm", "tags": "101110010000011110111100011001100101111000100010100000101101001000011010121221211211122112111121122211222212222121212122112212211112111222211212111111111111111111111111111111", "positions_angstrom": [[2.937, 2.713, 14.31], [4.267, 9.809, 8.858], [1.765, 0.194, 12.13], [5.667, 7.779, 17.001], [2.528, 7.378, 12.388], [1.011, 0.326, 6.811], [6.202, 9.382, 6.938], [0.149, 4.627, 15.319], [4.406, 6.244, 7.28], [1.91, 1.123, 5.71], [3.037, 5.492, 7.67], [6.726, 3.792, 5.25], [10.164, 8.204, 6.698], [0.982, 6.438, 10.23], [5.328, 4.168, 12.632], [6.613, 7.578, 11.453], [6.44, 1.945, 11.718], [7.624, 4.59, 7.668], [2.584, 8.28, 9.854], [9.255, 5.388, 14.903], [0.468, 9.74, 11.865], [2.532, 0.236, 10.691], [8.337, 10.475, 7.928], [10.288, 6.881, 9.24], [7.386, 8.302, 8.977], [1.91, 3.927, 9.435], [8.374, 9.457, 11.198], [5.408, 3.419, 7.532], [9.9, 5.67, 8.234], [2.352, 7.024, 10.835], [8.042, 4.609, 14.018], [10.489, 1.35, 7.516], [3.357, 1.663, 6.236], [2.858, 4.188, 10.714], [8.288, 2.269, 6.597], [8.994, 0.611, 13.025], [2.047, 4.094, 12.12], [2.531, 10.202, 13.46], [7.814, 8.044, 10.507], [9.252, 4.658, 5.746], [2.946, 2.609, 7.517], [0.332, 9.541, 6.085], [3.428, 5.745, 10.682], [2.288, 4.052, 7.846], [7.985, 3.82, 6.278], [8.599, 2.178, 9.232], [5.563, 3.247, 11.324], [4.647, 9.438, 7.317], [2.741, 9.811, 9.367], [0.233, 6.815, 6.063], [1.908, 10.267, 8.035], [6.268, 4.406, 8.521], [8.918, 1.454, 7.835], [4.84, 5.424, 5.914], [4.844, 8.078, 15.606], [10.433, 8.205, 8.312], [5.913, 8.406, 14.402], [6.433, 3.957, 10.077], [7.622, 9.087, 7.592], [9.098, 7.069, 10.344], [4.16, 0.255, 6.464], [5.475, 5.844, 8.488], [9.448, 9.644, 12.426], [4.175, 7.852, 7.07], [10.364, 5.351, 6.702], [8.543, 8.26, 6.539], [1.026, 4.237, 6.844], [1.744, 3.012, 13.29], [1.313, 5.696, 15.401], [4.233, 2.712, 5.32], [9.877, 5.754, 19.96], [5.255, 3.833, 5.935], [2.571, 6.957, 20.855], [6.624, 0.742, 25.69], [0.526, 2.457, 21.442], [6.627, 4.241, 25.699], [1.373, 0.739, 25.69], [10.399, 0.545, 22.134], [2.669, 9.482, 25.321], [7.838, 7.581, 20.906], [5.668, 4.077, 18.615], [9.394, 2.489, 23.93], [5.148, 4.176, 22.124], [3.902, 3.205, 19.315], [0.862, 3.376, 19.615], [9.066, 7.741, 25.742], [6.672, 5.988, 23.738], [7.368, 2.398, 21.641], [2.781, 4.369, 21.44], [6.669, 9.491, 23.732], [4.24, 5.962, 21.566], [6.128, 2.594, 20.17], [10.176, 7.749, 22.154], [7.333, 5.36, 18.567], [6.673, 2.498, 23.736], [7.828, 4.373, 21.617], [3.223, 0.72, 15.307], [1.421, 5.985, 23.738], [2.671, 2.485, 25.324], [6.625, 7.742, 25.691], [5.552, 9.586, 21.253], [9.965, 9.539, 20.024], [7.92, 9.488, 25.316], [4.141, 9.484, 23.93], [0.007, 0.739, 24.216], [7.922, 2.487, 25.32], [5.135, 6.131, 19.744], [7.921, 5.988, 25.323], [2.67, 5.983, 25.325], [0.006, 7.738, 24.217], [3.814, 7.735, 25.748], [10.166, 9.335, 17.975], [3.819, 4.234, 25.75], [6.806, 5.604, 14.42], [5.255, 7.736, 24.22], [3.837, 9.479, 20.305], [4.144, 5.986, 23.937], [7.024, 7.329, 19.045], [1.373, 7.735, 25.693], [0.01, 4.239, 24.22], [0.061, 4.38, 22.09], [8.988, 9.438, 21.651], [9.066, 0.736, 25.741], [9.392, 9.489, 23.924], [1.191, 1.706, 12.443], [3.814, 0.73, 25.743], [1.424, 2.495, 23.737], [5.056, 0.933, 22.057], [5.134, 7.752, 22.105], [2.14, 5.591, 18.536], [8.948, 5.946, 21.706], [5.26, 4.238, 24.224], [8.47, 8.126, 17.907], [4.013, 2.632, 21.211], [9.314, 8.478, 13.512], [4.146, 2.488, 23.936], [1.419, 9.486, 23.734], [9.069, 4.236, 25.744], [5.255, 0.736, 24.218], [1.539, 8.897, 18.598], [1.357, 5.336, 20.315], [1.376, 4.238, 25.698], [5.077, 1.112, 14.38], [9.394, 5.988, 23.934], [2.442, 3.358, 17.521], [5.41, 3.331, 15.162], [4.12, 1.73, 16.751], [2.306, 1.501, 21.153], [5.142, 6.487, 12.792], [7.827, 3.102, 14.642], [9.126, 2.306, 20.635], [3.371, 7.605, 18.512], [7.599, 10.332, 15.575], [6.25, 9.21, 19.376], [10.405, 8.734, 16.057], [8.762, 2.563, 11.363], [1.773, 9.499, 21.14], [8.428, 4.49, 12.47], [3.712, 9.256, 15.926], [1.391, 1.09, 16.009], [7.46, 0.2, 21.42], [3.914, 6.909, 14.969], [4.061, 3.101, 10.675], [10.415, 3.697, 16.643], [6.756, 0.448, 17.607], [9.075, 3.701, 18.694], [4.584, 4.476, 17.037], [0.399, 3.487, 14.115], [1.684, 7.862, 14.549], [6.875, 2.789, 17.568], [9.233, 0.621, 17.669], [8.192, 7.81, 15.446], [9.668, 1.321, 15.438], [6.557, 10.497, 13.332]]}, "structure_after_r2SCAN": {"cell_angstrom": [10.5, 10.5, 31.0], "elements": "O O Si O O Si O Si Si O O O Si O O O O O O O O O O Si O O O O O Si Si O Si Si O O O O Si O O O O Si Si O Si Si Si O O Si Si O Si O O O Si O O O Si O Si O O Si O O O Si O O Hf O O O Hf O Hf O O O O O O Hf O O Hf O O O O O Hf O Hf O Hf O Hf O Hf Hf O Hf Hf Hf O Hf O O Hf O O Hf O Hf O Hf O O O O O O O O Hf Hf O Hf O O O O Hf O Hf O O O Pm Pm O O Pm O O Pm O O O Pm Pm O O O O O O O Pm Pm O O Pm O O Pm Pm Pm", "tags": "101110010000011110111100011001100101111000100010100000101101001000011010121221211211122112111121122211222212222121212122112212211112111222211212111111111111111111111111111111", "positions_angstrom": [[2.517, 2.742, 14.45], [4.267, 9.809, 8.858], [1.71, 0.097, 12.063], [5.608, 7.756, 16.645], [2.568, 7.387, 12.223], [1.011, 0.326, 6.811], [6.202, 9.382, 6.938], [0.128, 4.786, 14.734], [4.406, 6.244, 7.28], [1.91, 1.123, 5.71], [3.037, 5.492, 7.67], [6.726, 3.792, 5.25], [10.164, 8.204, 6.698], [0.988, 6.365, 10.191], [5.314, 4.189, 12.592], [6.615, 7.685, 11.435], [6.454, 2.007, 11.697], [7.624, 4.59, 7.668], [2.571, 8.184, 9.666], [9.364, 5.722, 14.303], [0.33, 9.767, 11.778], [2.536, 0.093, 10.677], [8.337, 10.475, 7.928], [10.288, 6.881, 9.24], [7.386, 8.302, 8.977], [1.913, 3.91, 9.421], [8.288, 9.635, 11.02], [5.408, 3.419, 7.532], [9.9, 5.67, 8.234], [2.384, 6.973, 10.704], [8.039, 4.984, 13.496], [10.489, 1.35, 7.516], [3.357, 1.663, 6.236], [2.918, 4.168, 10.646], [8.288, 2.269, 6.597], [8.981, 1.016, 12.69], [2.194, 4.098, 12.079], [2.355, 9.999, 13.398], [7.823, 8.122, 10.499], [9.252, 4.658, 5.746], [2.946, 2.609, 7.517], [0.332, 9.541, 6.085], [3.494, 5.717, 10.584], [2.288, 4.052, 7.846], [7.985, 3.82, 6.278], [8.599, 2.178, 9.232], [5.547, 3.271, 11.287], [4.647, 9.438, 7.317], [2.736, 9.746, 9.322], [0.233, 6.815, 6.063], [1.908, 10.267, 8.035], [6.268, 4.406, 8.521], [8.918, 1.454, 7.835], [4.84, 5.424, 5.914], [4.848, 8.175, 15.287], [10.433, 8.205, 8.312], [5.95, 8.642, 14.209], [6.445, 3.965, 10.064], [7.622, 9.087, 7.592], [9.156, 7.193, 10.383], [4.16, 0.255, 6.464], [5.475, 5.844, 8.488], [9.301, 9.984, 12.245], [4.175, 7.852, 7.07], [10.364, 5.351, 6.702], [8.543, 8.26, 6.539], [1.026, 4.237, 6.844], [1.656, 3.002, 13.117], [1.509, 5.553, 14.865], [4.233, 2.712, 5.32], [9.891, 6.254, 19.133], [5.255, 3.833, 5.935], [2.577, 7.377, 20.151], [6.544, 1.145, 24.836], [0.444, 2.886, 20.568], [6.547, 4.644, 24.846], [1.293, 1.143, 24.837], [10.329, 0.959, 21.28], [2.588, 9.885, 24.468], [7.792, 8.062, 20.159], [5.718, 4.531, 17.844], [9.314, 2.893, 23.077], [5.149, 4.487, 21.276], [3.874, 3.814, 18.544], [0.836, 3.867, 18.796], [8.986, 8.145, 24.889], [6.592, 6.391, 22.885], [7.221, 2.859, 20.78], [2.72, 4.761, 20.672], [6.589, 9.895, 22.879], [4.204, 6.311, 20.791], [6.008, 2.87, 19.279], [10.161, 8.177, 21.297], [7.391, 5.886, 17.609], [6.593, 2.901, 22.883], [7.737, 4.832, 20.479], [3.088, 0.739, 15.128], [1.341, 6.389, 22.885], [2.591, 2.889, 24.471], [6.545, 8.146, 24.838], [5.484, 9.98, 20.57], [9.927, 9.946, 19.141], [7.84, 9.891, 24.463], [4.061, 9.887, 23.077], [-0.073, 1.143, 23.363], [7.841, 2.891, 24.467], [5.156, 6.441, 19.029], [7.841, 6.392, 24.47], [2.59, 6.386, 24.472], [-0.074, 8.142, 23.364], [3.734, 8.139, 24.895], [10.443, 9.821, 17.069], [3.739, 4.637, 24.897], [6.912, 6.013, 14.023], [5.175, 8.139, 23.367], [3.711, 9.948, 19.799], [4.063, 6.389, 23.084], [6.96, 7.768, 18.263], [1.293, 8.139, 24.84], [-0.07, 4.642, 23.367], [-0.078, 4.781, 21.255], [8.935, 9.835, 20.734], [8.985, 1.139, 24.888], [9.312, 9.893, 23.072], [1.283, 1.654, 12.306], [3.733, 1.134, 24.89], [1.343, 2.899, 22.884], [5.074, 1.398, 21.257], [5.11, 8.1, 21.295], [2.271, 6.139, 17.754], [8.907, 6.368, 20.846], [5.18, 4.641, 23.371], [8.178, 8.896, 17.165], [3.914, 3.027, 20.337], [8.799, 9.126, 13.507], [4.066, 2.891, 23.084], [1.339, 9.89, 22.881], [8.989, 4.64, 24.891], [5.175, 1.139, 23.365], [1.63, 9.372, 18.042], [1.383, 5.81, 19.459], [1.296, 4.642, 24.845], [4.619, 1.048, 13.855], [9.313, 6.392, 23.081], [2.54, 4.036, 16.689], [5.704, 2.901, 14.845], [4.105, 1.754, 16.43], [2.214, 1.899, 20.3], [5.13, 6.497, 12.606], [7.919, 3.476, 14.087], [9.024, 2.728, 19.801], [3.564, 8.276, 18.094], [7.093, 11.531, 15.103], [5.908, 9.515, 18.636], [10.445, 8.202, 15.747], [8.656, 2.809, 11.276], [1.594, 9.934, 20.356], [8.343, 4.902, 11.946], [3.648, 9.238, 15.731], [1.013, 0.567, 15.67], [7.392, 0.611, 20.371], [3.992, 7.004, 14.587], [4.101, 3.069, 10.57], [10.307, 3.906, 16.065], [7.012, 0.89, 17.442], [9.061, 4.239, 18.019], [4.728, 4.577, 16.163], [0.175, 3.579, 13.565], [1.833, 7.856, 14.372], [7.066, 3.225, 16.965], [9.186, 1.038, 17.036], [8.197, 7.711, 15.126], [9.353, 1.875, 14.972], [6.484, 10.575, 13.124]]}, "notes_on_the_results": {"known_limit": "Where our DFT code holds a lanthanide's 4f shell in the core, it uses pslibrary's PAW files with an added f projector. That projector was set by agreement with VASP, so a repeat in VASP isn't wholly independent. "}, "run_times": ["melt and quench of 2 cells with the learned potential PET-MAD, 64 runs (174 atoms): 4,081 to 6,000 s each on 4 vCPUs (AMD EPYC).", "r²SCAN relaxation in our DFT code, 128 runs (174 atoms): 169 to 997 s each on 16 vCPUs (AMD EPYC, Intel Xeon).", "HSE06 single point in our DFT code, 4 runs (174 atoms): 548 to 1,548 s each on 16 vCPUs (AMD EPYC, Intel Xeon)."]}